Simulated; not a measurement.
{"formula": "Ca2AuGa7", "space_group": "P4mm", "property": "electric field gradients and quadrupole couplings", "method": {"name": "r²SCAN", "program": "dft", "known_error": "These runs use's own PAW data, which differ from the ground state's."}, "notes": ["The gradients are for atoms at rest. Vzz is the tensor's principal value of largest size. A coupling is the size of eQVzz/h, for the isotope's tabulated quadrupole moment Q (Stone, IAEA, INDC(NDS)-0833, 2021). A site's number counts its element's sites in the structure's order.", "Spin–orbit coupling is left out, which can move the gradients at and beside Au. In our tests it moved some heavy elements' by next to nothing, and Bi's in Bi₂Se₃ by over half."], "caution": "The crystal's structure or ground state is in some doubt; see the notes after the results.", "structure": {"cell": {"a": 4.2, "c": 11.185}, "sites": [["Ca", "1a", 0, 0, 0], ["Ca", "1b", 0.5, 0.5, 0.505], ["Au", "1a", 0, 0, 0.6141], ["Ga", "1a", 0, 0, 0.3898], ["Ga", "1b", 0.5, 0.5, 0.1136], ["Ga", "1b", 0.5, 0.5, 0.8929], ["Ga", "2c", 0.5, 0, 0.2507], ["Ga", "2c", 0.5, 0, 0.7555]], "relaxed_in": "r²SCAN", "starting_structure": "a calculated one from the Materials Project"}, "values": {"sites": {"Ca1": {"Vzz_1e21_V_per_m2": 1.12, "asymmetry": 0.0, "isotope": "43Ca", "quadrupole_coupling_size_MHz": 1.11, "highest_NQR_line_MHz": 0.237}, "Ca2": {"Vzz_1e21_V_per_m2": 1.96, "asymmetry": 0.0, "isotope": "43Ca", "quadrupole_coupling_size_MHz": 1.93, "highest_NQR_line_MHz": 0.414}, "Au": {"Vzz_1e21_V_per_m2": -20.1, "asymmetry": 0.0, "Vzz_axis": "along c (towards a neighbouring Ga)", "isotope": "197Au", "quadrupole_coupling_size_MHz": 265, "highest_NQR_line_MHz": 133}, "Ga1": {"Vzz_1e21_V_per_m2": -5.9, "asymmetry": 0.0, "isotope": "69Ga", "quadrupole_coupling_size_MHz": 24.4, "highest_NQR_line_MHz": 12.2}, "Ga2": {"Vzz_1e21_V_per_m2": -3.36, "asymmetry": 0.0, "isotope": "69Ga", "quadrupole_coupling_size_MHz": 13.9, "highest_NQR_line_MHz": 6.94}, "Ga3": {"Vzz_1e21_V_per_m2": -1.98, "asymmetry": 0.0, "isotope": "69Ga", "quadrupole_coupling_size_MHz": 8.2, "highest_NQR_line_MHz": 4.1}, "Ga4": {"Vzz_1e21_V_per_m2": -5.62, "asymmetry": 0.11, "isotope": "69Ga", "quadrupole_coupling_size_MHz": 23.2, "highest_NQR_line_MHz": 11.6}, "Ga5": {"Vzz_1e21_V_per_m2": -5.55, "asymmetry": 0.26, "isotope": "69Ga", "quadrupole_coupling_size_MHz": 23.0, "highest_NQR_line_MHz": 11.6}}}, "ground_state": {"method": "r²SCAN", "program": "dft", "energy_above_hull_meV_per_atom": 0, "magnetic_order": "none"}, "notes_on_the_results": {"notes": ["By Löwdin's projections in the DFT code, Au's d orbitals hold 9.56 electrons, and dxy + dx²−y² − (dxz + dyz)/2 − dz² is +0.02, with z along the axis of Vzz. These counts move charge from anions to cations, so they compare only between sites with like neighbours, and to about 0.03 electron. A positive imbalance makes Vzz more positive, but uneven p orbitals, which aren't counted, often outweigh it.", "The gradient at Au is less sure than the known error says. Those of linear gold(I) were 11 to 38% too small, and those of square-planar gold(III) up to 1.9 mm/s off, most of all where the measured one is near zero.", "At Ca1, Ca2, Ga1, Ga2, Ga3, Ga4 and Ga5, a coarser mesh of k-points may change the gradient by up to a quarter, or by 0.04 × 10²¹ V/m² where it is small.", "The remaining notes are on the crystal's structure and ground state.", "Learned potentials relaxed some other structures of this formula and put them higher, and DFT didn't calculate them, so one may still be lower."]}, "run_times": {"this_property": ["r²SCAN single point with electric field gradients (10 atoms, 1,960 k-points): 1.9 min on 4 vCPUs (Intel Xeon).", "r²SCAN single point with electric field gradients on a coarser k-mesh as a check (10 atoms, 968 k-points): 90 s on 4 vCPUs (Intel Xeon).", "r²SCAN single point (10 atoms, 432 k-points): 31 s on 4 vCPUs (AMD EPYC).", "Together these used 16 vCPU-minutes."]}}